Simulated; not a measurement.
{"formula": "C5H8N4O", "space_group": "P2_1/c", "property": "effective masses", "method": {"name": "r²SCAN+rVV10 without spin–orbit coupling or phonons, as the bare bands' conductivity masses, averaged over each edge's carriers at 300 K", "program": "The DFT code and BoltzTraP2 26.3.1"}, "notes": ["A carrier's mass is the harmonic mean over directions.", "The distance to the next band is the least at one k-point, among the states within 0.1 eV of the edge.", "Coordinates of k are in the reciprocal axes of the conventional cell.", "The remaining notes are on the crystal's structure and ground state.", "In a crystal of molecules, the gap in r²SCAN+rVV10 was typically 35 to 45% narrower than by G₀W₀ in our tests."], "values": {"electron_mass_mₑ": 13, "electron_masses_by_direction_mₑ": {"at 10° from the normal to the ab plane": 6.8, "along b": 18, "at 10° from a": 33}, "electron_density_of_states_mass_mₑ": 14, "effective_density_of_conduction_states_at_300_K_per_cm3": 1.3e+21, "conduction_bottom_at": "zone-boundary point k = (0.5, 0, 0)", "distance_to_the_next_conduction_band_eV": 0.0, "hole_mass_mₑ": 12, "hole_masses_by_direction_mₑ": {"at 6° from a": 5.9, "at 6° from the normal to the ab plane": 23, "along b": 24}, "hole_density_of_states_mass_mₑ": 11, "effective_density_of_valence_states_at_300_K_per_cm3": 9.2e+20, "valence_top_at": "near k = (0.02, 0, −0.27)", "distance_to_the_next_valence_band_eV": 0.0}, "structure": {"cell": {"a": 5.833, "b": 12.454, "c": 9.876, "beta": 112.5}, "sites": [["C", "4e", 0.01, 0.0267, 0.2132], ["C", "4e", 0.2195, 0.7363, 0.6103], ["C", "4e", 0.4349, 0.6679, 0.6381], ["C", "4e", 0.4639, 0.1178, 0.7258], ["C", "4e", 0.4669, 0.1477, 0.968], ["H", "4e", 0.0296, 0.167, 0.5381], ["H", "4e", 0.1277, 0.5308, 0.2377], ["H", "4e", 0.0755, 0.5491, 0.4018], ["H", "4e", 0.0855, 0.5539, 0.7229], ["H", "4e", 0.1254, 0.175, 0.3025], ["H", "4e", 0.1931, 0.7172, 0.9024], ["H", "4e", 0.3129, 0.1188, 0.2255], ["H", "4e", 0.3216, 0.0777, 0.3912], ["O", "4e", 0.1212, 0.7423, 0.7029], ["N", "4e", 0.1315, 0.7075, 0.9851], ["N", "4e", 0.2104, 0.1047, 0.289], ["N", "4e", 0.3815, 0.077, 0.6107], ["N", "4e", 0.3934, 0.1324, 0.0604]], "relaxed_in": "r²SCAN+rVV10", "starting_structure": "a measured one from the Crystallography Open Database"}, "ground_state": {"method": "r²SCAN+rVV10", "program": "dft", "energy_above_hull_meV_per_atom": 177, "magnetic_order": "none"}, "notes_on_the_results": {"on_the_method": {"known_error": "We have no test on crystals of molecules or on bands as narrow as its electrons' and holes', whose masses depend strongly on the functional, and whose real carriers often hop as small polarons."}}, "run_times": {"this_property": ["r²SCAN+rVV10 single point with band energies, 6 runs (72 atoms, 20 k-points): from 11 s (bands at 1 k-point) to 3.3 min (bands at 320 k-points) on 16 vCPUs (Intel Xeon), summing to 7.7 min.", "BoltzTraP2, band interpolation and Boltzmann transport (72 atoms, 9 bands, 318 irreducible k-points): 3 s on 4 vCPUs (Intel Xeon).", "Together these used 2.0 vCPU-hours."]}}